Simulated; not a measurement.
{"formula": "La5Rh3Al2", "space_group": "I2_13", "property": "electric field gradients and quadrupole couplings", "method": {"name": "r²SCAN", "program": "dft", "known_error": "In our tests on 74 crystals, none a known magnet or with a U, 83 quadrupole couplings lay typically 10% from the measured ones, but small ones can be far off, and in four salts with nearly degenerate d orbitals Fe's Mössbauer splittings were mostly 1.6 to 3 times too large."}, "notes": ["The gradients are for atoms at rest. Vzz is the tensor's principal value of largest size. A coupling is the size of eQVzz/h, for the isotope's tabulated quadrupole moment Q (Stone, IAEA, INDC(NDS)-0833, 2021). A site's number counts its element's sites in the structure's order.", "The gradients are those of the magnetic state, whose order, uneven filling of the orbitals or slight distortion can give a site a gradient or an asymmetry that the structure's symmetry forbids. Where it makes a site's atoms differ, the largest is given. An NQR line leaves out the hyperfine field of that order, which would split it."], "caution": "Some of these results are doubtful; see the notes after them.", "values": {"sites": {"La1": {"Vzz_1e21_V_per_m2": -0.02}, "La2": {"Vzz_1e21_V_per_m2": 12.1, "asymmetry": 0.67, "isotope": "139La", "quadrupole_coupling_size_MHz": 60.1, "highest_NQR_line_MHz": 12.3}, "Rh": {"Vzz_1e21_V_per_m2": 16.9, "asymmetry": 0.75}, "Al": {"Vzz_1e21_V_per_m2": 1.74, "asymmetry": 0.0, "Vzz_axis": "along ⟨111⟩", "isotope": "27Al", "quadrupole_coupling_size_MHz": 6.18, "highest_NQR_line_MHz": 1.86}}}, "structure": {"cell": {"a": 10.03}, "sites": [["La", "8a", 0.1055, 0.1055, 0.1055], ["La", "12b", 0.4458, 0, 0.25], ["Rh", "12b", 0.8655, 0, 0.25], ["Al", "8a", 0.2947, 0.2947, 0.2947]], "relaxed_in": "r²SCAN", "starting_structure": "a guess, made by putting other elements into another crystal's structure, and relaxing or resizing it with learned potentials"}, "ground_state": {"method": "r²SCAN", "program": "dft", "energy_above_hull_meV_per_atom": 0, "magnetic_order": "ferromagnetic"}, "notes_on_the_results": {"notes": ["Among the atoms of Al, Vzz lies along 4 different directions.", "By Löwdin's projections, Al's p orbital along the axis of Vzz holds 0.72 electrons, and the two across it 0.76 each on average. These counts move charge from anions to cations, so they compare only between sites with like neighbours, and to about 0.03 electron. In our tests an imbalance of under 0.2 electron followed the gradient poorly.", "At La1, La2 and Rh, a coarser mesh of k-points may change the gradient by up to a quarter, or by 0.04 × 10²¹ V/m² where it is small.", "At La1 the asymmetry comes out as 0.00, and 139La's coupling and highest NQR line as 0.078 and 0.017 MHz. Only Vzz is given as a value, and it shows only that the gradient is near zero, since in a metal so small a one may be mostly the k-mesh's noise.", "The remaining notes are on the crystal's structure and ground state.", "DFT often gives a metal weak moments that the real one lacks, so this one's may not be real."]}, "run_times": {"this_property": ["r²SCAN single point with electric field gradients, 2 runs (20 atoms, spin-polarised): 80 s (6×6×6 k-mesh) and 2.0 min (8×8×8 k-mesh) on 16 vCPUs (AMD EPYC).", "r²SCAN single point (20 atoms, 6×6×6 k-mesh, spin-polarised): 63 s on 16 vCPUs (AMD EPYC).", "Together these used 70 vCPU-minutes."]}}